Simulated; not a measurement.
{"formula": "Pb4O(BO3)(PO4)", "space_group": "P2_1/c", "property": "point defect", "of": {"defect": "B vacancy"}, "method": {"name": "HSE06 supercell at one k-point, with the atoms held where r²SCAN left them after a search in PBEsol, and corrected for its size", "program": "VASP 6.6.1, with our DFT code for the band gap and the permittivities, and pydefect 0.10.1 for the correction"}, "notes": ["Charges from +3 to −3 were calculated, in a supercell of 112 atoms whose images lie 12.4 Å apart. There, at one mean-value k-point, away from Γ, VASP relaxed 48 defect structures with PBEsol, and then, with r²SCAN, the best at each charge that the defect held. A relaxation stops, often at its first step in the second functional, once it is predicted to gain under 4 meV more in the first or 8 meV in the second, and that gain is counted. One that runs out of steps may have up to 50 meV left. The size correction (after Kumagai and Oba) uses a static permittivity of 20 to 33 by axis.", "At the higher charges, the vacancy's holes can bond the anions around it in many ways. So further starting structures brought those anions together, or moved one towards the empty site. The most promising new structures, if any, were also relaxed in r²SCAN, and count where it finds them clearly lower. A still lower one isn't ruled out.", "Only the nearest neighbours are listed, so longer bonds may be left out.", "In such a compound of Pb, HSE06's gap may be too wide as well as too narrow, and the levels' depths err with it.", "The remaining notes are on the crystal's structure and ground state.", "The gap in r²SCAN is typically 20 to 30% too narrow, by our tests.", "With spin–orbit coupling a gap in r²SCAN is usually too narrow, so it needn't be nearer the real one than the gap without."], "caution": "Some of these results are doubtful; see the notes after them.", "values": {"host_band_gap_eV": 3.91, "stable_charges": null, "transition_levels": [{"charges": "+2/+1", "above_valence_band_eV": null, "below_conduction_band_eV": null}, {"charges": "+1/-3", "above_valence_band_eV": 1.5, "below_conduction_band_eV": 2.42}]}, "structure": {"cell": {"a": 10.202, "b": 7.029, "c": 13.004, "beta": 112.93}, "sites": [["Pb", "4e", 0.0465, 0.1966, 0.4247], ["Pb", "4e", 0.2594, 0.0086, 0.7938], ["Pb", "4e", 0.2724, 0.5085, 0.7688], ["Pb", "4e", 0.3662, 0.7278, 0.0674], ["B", "4e", 0.0398, 0.7396, 0.3585], ["P", "4e", 0.3974, 0.2503, 0.1031], ["O", "4e", 0.0251, 0.126, 0.5983], ["O", "4e", 0.0347, 0.0973, 0.2123], ["O", "4e", 0.1851, 0.7484, 0.8859], ["O", "4e", 0.2098, 0.7202, 0.1639], ["O", "4e", 0.2941, 0.0821, 0.0917], ["O", "4e", 0.3242, 0.1093, 0.5055], ["O", "4e", 0.4323, 0.1417, 0.7141], ["O", "4e", 0.4627, 0.6767, 0.4022]], "relaxed_in": "r²SCAN", "starting_structure": "a measured one from the Crystallography Open Database"}, "ground_state": {"method": "r²SCAN", "program": "our DFT code", "energy_above_hull_meV_per_atom": 0, "magnetic_order": "none"}, "notes_on_the_results": {"notes": ["VASP then ran HSE06 on seven of the defect's structures and on the perfect cell, with the atoms held. Those are the states that were stable in r²SCAN or might become so, and the hybrid hasn't tested any other charge. The valence-band top is the perfect cell's highest level, moved by r²SCAN's step from its k-point to the true top, and the gap of 3.9 eV is HSE06's by our DFT code. These values leave out spin–orbit coupling, which narrows the ground state's gap by 0.23 eV.", "The study in r²SCAN has these doubts. A separate search, for the crystal's doping limits, found this defect lower, with a formation energy at the valence-band top of 0.19 eV at a charge of +4. So which charges are stable isn't settled, nor is any level or energy that this undercuts. The hybrid ran only on its structures, so a level beside a charge of +4, +3 and +2 isn't settled here either.", "As the Fermi level rises through the gap, the defect's charge seems to go from +2 to +1, then −3. (+2/+1) isn't settled, and came out 0.91 eV above the valence-band top and 3.00 eV below the conduction-band bottom. (+1/−3) lies 1.50 eV above the valence-band top and 2.42 eV below the conduction-band bottom. It takes more than one electron at once (negative U), and there the charge 0 lies 0.17 eV higher, −1 lies 0.01 eV higher and −2 lies 0.49 eV higher.", "Counting from the valence-band top, the study from r²SCAN's energies, in the same gap, has (+3/+2) at 0.16 eV; (+2/+1) at 0.90 eV; (+1/−1) at 1.39 eV; (−1/−3) at 1.42 eV. Not all of that study's levels are settled.", "At a charge of −3, one O atom nearby moves 1.2 Å away from the site, and then has 1 B at 1.52 Å. At a charge of +1, one O atom nearby moves 1.3 Å, into the empty site, and then has 2 O at 1.45 Å. At a charge of +2, with one unpaired electron and 91% of the atoms' spin on three O, one O atom nearby moves 1.2 Å, into the empty site, and then has 2 O at 1.36 Å.", "At a charge of +3, HSE06 leaves a force of 1.1 eV/Å, net of any in the perfect cell, on an atom of a localised state that misses being stable by 0.41 eV, so that state might gain up to some tenths of an eV by relaxing.", "In r²SCAN another spin lay about as low at a charge of +3. The hybrid wasn't run with that spin, so such a charge may be more stable than it seems here.", "The remaining notes are on the crystal's structure and ground state.", "The ground state's band edges weren't searched for again with spin–orbit coupling, so its gap with that may be too wide."], "on_the_method": {"known_error": "This sort of defect wasn't checked systematically, but donors' levels deeper than 0.1 eV were 0.3 eV from measured ones on average, and anion vacancies' 0.5 eV."}}, "run_times": {"this_property": ["Our DFT code, r²SCAN single point (56 atoms, 12 k-points): 13 s on 16 vCPUs (Intel Xeon).", "Our DFT code, HSE06 single point with band energies (56 atoms, 9 k-points, bands at 1 k-point): 5.0 min on 32 vCPUs (Intel Xeon).", "Our DFT code, r²SCAN single point with band energies (56 atoms, 24 k-points, bands at 4 k-points): 12 s on 16 vCPUs (AMD EPYC).", "Our DFT code, r²SCAN DFPT Γ-point phonons, permittivity and Born charges with their ground state (56 atoms, 12 k-points, further k-points of its own for the field's response): 3.5 min on 16 vCPUs (AMD EPYC).", "pydefect, finite-size charge corrections, 60 runs: 1 to 4 s each on 4 vCPUs, summing to 2.3 min.", "Its runs, timed or not, include those on the perfect crystal, and the semilocal search for the defect's structures."]}}